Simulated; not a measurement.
{"material": "amorphous Hf₄₉La₃₃Mg₁₈ oxide", "family": "amorphous high-κ oxides", "design": {"base": "Hf", "second": "Mg", "second_percent": 18, "third": "La", "third_percent": 33, "fourth": null, "fourth_percent": 0, "nitrogen": 0}, "nominal_atomic_percent": {"Hf": 18.46, "La": 12.43, "Mg": 6.78, "O": 62.34}, "method": "One cell of this glass, which learned potentials quenched from the melt and DFT then relaxed. One cell's values scatter about the glass's. Springs kept the hot anions from pairing. So fast a quench leaves more disorder than a real glass has, and the composition may really crystallise or unmix. VASP then calculated the cells in r²SCAN+rVV10 at one k-point, without spin. A cell counts as relaxed if no force is over 0.15 eV/Å. A learned potential proposes how the ions follow a strain or a field, and directions in which it slides are pinned. That can leave one cell's modulus a fifth too high. The moduli are Voigt's averages, an upper bound. Neighbours are counted within 1.32 times the cation's usual distance to its three nearest anions, and their means are over the cations. The mean bond length averages each kind of bond's median. The formation energy is from the elements' crystals and molecules, whose runs had their own cutoff and k-meshes, with no correction. The electrons' responses are plain r²SCAN's. The spectrum is of independent electrons on a finer mesh, with the empty bands raised by HSE06's shift. Tauc's line is fitted where α is 30,000 to 200,000 per cm, and no gap is given where it ends well below the cells' lowest transitions. The index is at 633 nm, from ε∞ in a finite field, with that spectrum's dispersion.", "check_against_measurements": {"summary": "Against measurements on dense films and bulk glasses of oxides and oxynitrides, this method's mean error, and its root-mean-square error in a change, were: density 1% low and 5% (45 cases); Young's modulus 18% low and 21% (29 cases); index 1% high and 3% (34 cases); dielectric constant κ 3% low and 37% (76 cases); Tauc gap 13% low and 23% (31 cases, and 1 with no value). Over amorphous materials of all sorts, they were 1% high and 2% for 50 bond lengths, and 1% high and 13% for 53 coordination numbers. No formation energy or thermal conductivity was compared.", "properties": {"density": {"bar": "met", "least_change_taken_as_resolved": "12%"}, "Young's modulus": {"bar": "missed, with an error in a change of 21% (23% among films), against a bar of 11% and 64% for predicting no change", "least_change_taken_as_resolved": "26%"}, "refractive index": {"bar": "missed, with an error in a change of 4.1% among films, against a bar of 3.5% and 19% for predicting no change", "least_change_taken_as_resolved": "7%"}, "dielectric constant κ": {"bar": "missed, with an error in a change of 37% (45% among films), against a bar of 15% and 90% for predicting no change", "least_change_taken_as_resolved": "57%"}, "Tauc gap": {"bar": "missed, with an error in a change of 23%, against a bar of 9% and 39% for predicting no change", "least_change_taken_as_resolved": "26%"}, "mean bond length": {"bar": "missed, with an error in a change of 2.7% among films, against a bar of 2% and 22% for predicting no change", "least_change_taken_as_resolved": "4%"}, "mean coordination number": {"bar": "missed, with an error in a change of 13% (15% among films), against a bar of 10% and 69% for predicting no change", "least_change_taken_as_resolved": "17%"}}}, "known_limit": "In the comparison with measurements, five of nine films with much La or Zr had a calculated κ of 1.6 to 1.8 times the measured one, though two of LaLuO₃ had a third too little. So a rise in κ that comes from adding either may not be real.", "atoms_in_the_cell": {"Hf": 18, "La": 12, "Mg": 7, "O": 61}, "density_g_per_cm3": 7.43, "youngs_modulus_gpa": 122.688, "mean_coordination": 6.189, "mean_bond_length_angstrom": 2.231, "formation_energy_ev_per_atom": -3.63, "static_dielectric_constant": 18.645, "refractive_index": 2.016, "tauc_gap_ev": 5.522, "bulk_modulus_gpa": 114.786, "shear_modulus_gpa": 46.407, "electronic_dielectric_constant": 3.952, "hse06_gap_between_levels_at_gamma_ev": 5.053, "failures": [], "structure_from_the_learned_potential": {"cubic_cell_side_angstrom": 11.058, "positions_angstrom": {"Hf": [[4.283, 0.747, 10.694], [1.105, 3.687, 2.918], [6.987, 1.653, 4.986], [0.923, 10.197, 6.543], [1.317, 7.302, 9.206], [5.365, 2.874, 2.256], [7.264, 0.294, 1.949], [5.773, 9.585, 4.41], [6.795, 0.415, 7.92], [9.015, 9.915, 5.28], [9.609, 1.479, 8.272], [10.007, 9.58, 1.233], [8.985, 6.135, 10.904], [3.634, 8.903, 0.908], [8.27, 7.62, 2.679], [10.403, 6.452, 5.296], [3.996, 3.578, 5.006], [3.356, 1.731, 7.618]], "La": [[4.419, 9.045, 7.852], [3.52, 5.252, 0.535], [0.929, 3.473, 9.85], [6.67, 6.581, 5.802], [1.254, 10.681, 9.961], [6.831, 3.408, 10.149], [8.681, 4.136, 2.828], [9.085, 8.556, 8.352], [0.596, 3.188, 6.031], [3.029, 7.199, 4.385], [3.832, 5.293, 7.88], [2.77, 0.402, 3.432]], "Mg": [[0.425, 9.115, 3.839], [6.721, 9.214, 10.762], [9.569, 5.25, 8.013], [10.288, 1.207, 3.335], [9.492, 2.122, 0.554], [6.346, 6.566, 9.567], [5.644, 6.77, 1.894]], "O": [[10.152, 9.756, 10.37], [10.442, 8.613, 6.012], [5.861, 0.087, 6.034], [1.998, 8.228, 10.833], [1.658, 4.069, 1.035], [7.87, 7.684, 10.145], [10.71, 10.985, 4.925], [8.821, 6.563, 6.81], [2.007, 9.636, 4.94], [6.009, 3.305, 4.322], [6.711, 9.688, 8.766], [8.687, 2.16, 4.146], [4.711, 8.445, 5.572], [7.809, 9.369, 1.462], [4.673, 3.188, 6.935], [2.712, 7.404, 7.782], [7.605, 10.799, 4.006], [10.615, 1.537, 10.072], [5.603, 6.959, 7.848], [1.01, 1.929, 3.78], [8.643, 6.257, 4.114], [7.587, 6.161, 1.427], [2.922, 1.866, 5.621], [5.679, 0.942, 3.183], [0.674, 10.031, 2.1], [6.373, 7.802, 3.417], [2.617, 1.579, 9.687], [0.195, 5.441, 6.739], [8.851, 10.723, 7.276], [3.529, 2.782, 3.046], [7.395, 8.783, 5.687], [4.457, 5.527, 5.475], [7.32, 2.344, 1.436], [3.539, 7.105, 2.035], [6.023, 11.002, 0.409], [5.364, 4.828, 2.028], [7.905, 1.385, 9.419], [10.109, 3.361, 8.037], [3.869, 9.88, 10.049], [5.272, 7.887, 0.226], [2.222, 4.484, 4.542], [5.08, 1.133, 8.743], [9.117, 4.127, 0.226], [10.687, 4.592, 4.104], [9.833, 7.48, 1.241], [0.606, 9.071, 8.285], [2.132, 3.351, 7.813], [7.895, 5.256, 9.277], [10.454, 2.867, 2.084], [2.689, 10.787, 7.489], [0.78, 7.211, 4.133], [0.309, 0.893, 7.442], [5.127, 5.033, 9.878], [2.164, 5.513, 9.656], [3.067, 11.012, 1.061], [7.743, 1.943, 6.822], [9.299, 0.457, 1.676], [4.737, 2.617, 0.363], [10.469, 6.464, 9.444], [4.314, 9.526, 2.958], [9.544, 8.976, 3.473]]}}, "structure_relaxed_by_dft": {"cubic_cell_side_angstrom": 11.043, "positions_angstrom": {"Hf": [[4.283, 0.749, 10.664], [1.11, 3.675, 2.914], [6.966, 1.651, 4.985], [0.923, 10.182, 6.532], [1.314, 7.294, 9.18], [5.345, 2.861, 2.251], [7.257, 0.296, 1.954], [5.763, 9.575, 4.396], [6.804, 0.412, 7.913], [9.0, 9.894, 5.273], [9.603, 1.473, 8.263], [9.988, 9.557, 1.241], [8.986, 6.127, 10.891], [3.633, 8.897, 0.896], [8.254, 7.599, 2.667], [10.379, 6.441, 5.288], [3.992, 3.57, 4.993], [3.35, 1.72, 7.606]], "La": [[4.431, 9.044, 7.829], [3.514, 5.253, 0.526], [0.918, 3.471, 9.843], [6.653, 6.574, 5.783], [1.257, 10.66, 9.962], [6.832, 3.414, 10.151], [8.671, 4.124, 2.819], [9.059, 8.539, 8.344], [0.596, 3.191, 6.032], [3.026, 7.199, 4.369], [3.827, 5.294, 7.86], [2.75, 0.396, 3.415]], "Mg": [[0.421, 9.108, 3.835], [6.717, 9.203, 10.755], [9.548, 5.245, 8.008], [10.278, 1.206, 3.331], [9.487, 2.105, 0.552], [6.328, 6.572, 9.574], [5.633, 6.754, 1.895]], "O": [[10.121, 9.75, 10.357], [10.424, 8.596, 6.005], [5.857, 0.087, 6.033], [1.991, 8.221, 10.807], [1.656, 4.061, 1.023], [7.871, 7.679, 10.15], [10.692, 10.962, 4.914], [8.798, 6.548, 6.797], [2.009, 9.624, 4.928], [6.001, 3.305, 4.302], [6.715, 9.674, 8.765], [8.663, 2.145, 4.133], [4.695, 8.444, 5.559], [7.799, 9.353, 1.47], [4.677, 3.177, 6.925], [2.711, 7.407, 7.759], [7.594, 10.779, 4.003], [10.608, 1.525, 10.057], [5.605, 6.958, 7.839], [1.003, 1.93, 3.805], [8.62, 6.239, 4.109], [7.58, 6.132, 1.425], [2.937, 1.846, 5.603], [5.657, 0.938, 3.192], [0.676, 10.036, 2.096], [6.359, 7.794, 3.415], [2.611, 1.575, 9.668], [0.197, 5.452, 6.745], [8.835, 10.713, 7.266], [3.494, 2.79, 3.026], [7.379, 8.773, 5.684], [4.456, 5.519, 5.459], [7.304, 2.346, 1.447], [3.531, 7.096, 2.023], [6.008, 10.982, 0.422], [5.355, 4.813, 2.027], [7.888, 1.391, 9.412], [10.089, 3.359, 8.036], [3.879, 9.861, 10.032], [5.278, 7.862, 0.218], [2.216, 4.476, 4.547], [5.069, 1.109, 8.722], [9.134, 4.118, 0.227], [10.673, 4.585, 4.113], [9.829, 7.459, 1.245], [0.591, 9.059, 8.273], [2.138, 3.356, 7.794], [7.882, 5.259, 9.281], [10.457, 2.848, 2.078], [2.681, 10.765, 7.486], [0.774, 7.207, 4.13], [0.312, 0.912, 7.398], [5.113, 5.026, 9.862], [2.156, 5.508, 9.633], [3.055, 10.993, 1.04], [7.747, 1.948, 6.814], [9.285, 0.448, 1.681], [4.736, 2.612, 0.352], [10.455, 6.466, 9.432], [4.298, 9.506, 2.944], [9.53, 8.956, 3.464]]}}, "run_times": ["melt and quench on the learned potential PET-MAD-S 1.6 (with VASP's single points, to correct its pressure), 6 runs (96 to 98 atoms): 4,701 to 8,147 s each on 4 vCPUs (AMD EPYC, Intel Xeon).", "r²SCAN+rVV10 relaxation in VASP, 6 runs (96 to 98 atoms): 479 to 1,864 s each on 16 vCPUs (AMD EPYC, Intel Xeon).", "r²SCAN response to a field in VASP, 4 runs (96 to 98 atoms): 1,719 to 2,747 s each on 16 vCPUs (AMD EPYC, Intel Xeon).", "r²SCAN+rVV10 force constants in VASP, 4 runs (96 to 98 atoms): 1,015 to 1,604 s each on 16 vCPUs (AMD EPYC).", "r²SCAN+rVV10 elastic constants in VASP, 5 runs (96 to 98 atoms): 1,230 to 3,089 s each on 16 vCPUs (AMD EPYC, Intel Xeon).", "HSE06 levels in VASP, 4 runs (96 to 98 atoms): 264 to 517 s each on 16 vCPUs (AMD EPYC, Intel Xeon).", "r²SCAN optical spectrum in VASP, 4 runs (96 to 98 atoms): 852 to 1,436 s each on 16 vCPUs (AMD EPYC, Intel Xeon).", "r²SCAN+rVV10 elastic constants in VASP, with no result: 1,651 s on 16 vCPUs (AMD EPYC)."]}